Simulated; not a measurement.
{"formula": "RbNpN2", "space_group": "C2/m", "property": "band gap", "method": {"name": "HSE06, without phonons or spin–orbit coupling", "program": "dft", "known_error": "We have no test on such magnets, and in our tests on four magnetic dioxides of actinides HSE06 missed the measured gap by 0.3 eV on average."}, "notes": ["Spin–orbit coupling, which is left out, splits a partly filled f shell, and may change this gap markedly.", "Coordinates of k are in the reciprocal axes of the conventional cell.", "The remaining notes are on the crystal's structure and ground state.", "A partly filled 5f shell has several states in r²SCAN, and a calculation can end in one that is up to 0.1 eV per atom above the lowest, with another gap and another ranking of the magnetic orders. An order of the 5f electrons can distort a crystal far more here than it really does: in our tests it strained a cubic one by 3.5%.", "The ground state's moments on neptunium are the spins alone, without the orbital moments that spin–orbit coupling brings. The real moments on neptunium, and their order, may be quite different, or they may vanish.", "r²SCAN puts the filled 5f levels of neptunium too high and the empty ones too low, so the real gap may be much wider than r²SCAN's.", "r²SCAN can choose the wrong magnetic order, or give one to a crystal that really has none."], "caution": "The crystal's structure or ground state is in some doubt; see the notes after the results.", "structure": {"cell": {"a": 5.905, "b": 3.784, "c": 6.833, "beta": 102.7}, "sites": [["Rb", "2a", 0, 0, 0], ["Np", "2d", 0, 0.5, 0.5], ["N", "4i", 0.2599, 0, 0.6607]], "relaxed_in": "r²SCAN", "starting_structure": "a calculated one from the Alexandria database"}, "values": {"band_gap_eV": 2.11, "gap_type": "direct", "valence_top_at": "zone-boundary point k = (1, 0, 0)", "conduction_bottom_at": "zone-boundary point k = (1, 0, 0)", "least_direct_gap_eV": 2.11, "band_gap_with_spin_orbit_eV": null}, "ground_state": {"method": "r²SCAN", "program": "dft", "energy_above_hull_meV_per_atom": 0, "band_gap_eV": 0.81, "band_gap_with_spin_orbit_eV": 0.61, "magnetic_order": "ferromagnetic", "kind_of_order_is_decided_in_this_method": false}, "notes_on_the_results": {"notes": ["Both edges belong to the majority spin.", "HSE06 with spin–orbit coupling isn't set up here for magnets. The change that the coupling makes in r²SCAN would leave a gap of 1.91 eV, but what it does to this partly filled shell there needn't hold in HSE06.", "The remaining notes are on the crystal's structure and ground state.", "The crystal's relaxation began in space group R-3m with 4 atoms in the primitive cell, and didn't keep that symmetry.", "The magnetic order is undecided, since the lowest states are too close to rank with confidence.", "The gap depends on the order: in r²SCAN and on the same k-points, another state, with opposed spins and no net moment, has a gap that is 0.43 eV wider."]}, "run_times": {"this_property": ["HSE06 single point with band energies, 2 runs (4 atoms, 108 k-points, bands at 6 k-points, spin-polarised): 78 to 84 s each on 16 vCPUs (Intel Xeon).", "PBEsol+U single point, 2 runs (4 atoms, 32 k-points, spin-polarised): 3 to 6 s each on 4 vCPUs.", "PBEsol+U search for the lowest filling of the orbitals (4 atoms, 32 k-points, spin-polarised, light settings): 10 s on 4 vCPUs (Intel Xeon).", "Together these used 44 vCPU-minutes."]}}